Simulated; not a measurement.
{"formula": "Cs2AgAsBr6", "space_group": "Fm-3m", "property": "electric field gradients and quadrupole couplings", "method": {"name": "r²SCAN+rVV10", "program": "dft", "known_error": "In our tests on 74 crystals, 83 quadrupole couplings of various elements lay typically 10% from the measured ones, and within 25% four times in five, though small ones can be far off."}, "notes": ["The gradients are for atoms at rest. Vzz is the tensor's principal value of largest size. A coupling is the size of eQVzz/h, for the isotope's tabulated quadrupole moment Q (Stone, IAEA, INDC(NDS)-0833, 2021).", "The remaining notes are on the crystal's structure and ground state.", "r²SCAN+rVV10 puts Cu's and Ag's filled d levels too high, so such a compound's gap is typically 1 to 2 eV too narrow, and can close."], "structure": {"cell": {"a": 10.862}, "sites": [["Cs", "8c", 0.25, 0.25, 0.25], ["Ag", "4a", 0, 0, 0], ["As", "4b", 0.5, 0.5, 0.5], ["Br", "24e", 0.2558, 0, 0]], "relaxed_in": "r²SCAN+rVV10", "starting_structure": "a calculated one from the Materials Project"}, "values": {"sites": {"Cs": {"Vzz_1e21_V_per_m2": 0.0}, "Ag": {"Vzz_1e21_V_per_m2": 0.0}, "As": {"Vzz_1e21_V_per_m2": 0.0}, "Br": {"Vzz_1e21_V_per_m2": 37.4, "asymmetry": 0.0, "Vzz_axis": "along ⟨100⟩ (along its bonds to Ag and As)", "isotope": "79Br", "quadrupole_coupling_size_MHz": 280, "highest_NQR_line_MHz": 140}}}, "ground_state": {"method": "r²SCAN+rVV10", "program": "dft", "energy_above_hull_meV_per_atom": 1, "magnetic_order": "none"}, "notes_on_the_results": {"notes": ["Among the atoms of Br, Vzz lies along 3 different directions.", "By Löwdin's projections, Br's p orbital along the axis of Vzz holds 1.58 electrons, and the two across it 1.88 each on average. These counts move charge from anions to cations, so they compare only between sites with like neighbours, and to about 0.03 electron. In our tests such counts followed large changes of a gradient, but not always those of about 10%."]}, "run_times": {"this_property": ["r²SCAN+rVV10 single point with electric field gradients (10 atoms, 5×5×5 k-mesh): 20 s on 4 vCPUs (Intel Xeon).", "r²SCAN+rVV10 single point (10 atoms, 5×5×5 k-mesh): 23 s on 4 vCPUs (Intel Xeon).", "Together these used 2.9 vCPU-minutes."]}}